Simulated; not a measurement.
{"material": "Pb(111) on Ni₂B(101) (CuAl₂ structure)", "family": "metal films on borides", "design": {"metal": "Pb(111)", "substrate": "Ni2B(101)"}, "interface": "Pb(111) on Ni₂B(101) (CuAl₂ structure)", "metal_structure": "fcc", "model": "A clean film on a clean face, at 0 K. It is strained to a common cell with at least six of its atoms to a layer, and never to a smaller one or a multiple of that, even where the two lattices match, so it usually meets the face at many different sites. The work of adhesion is the work to part them, or twice the metal's surface energy if that is less. The contact angle follows from it by the Young–Dupré equation.", "method": "r²SCAN+rVV10 with PAW at 450 eV, in the DFT code. The learned potential PET-MAD searched for the face's reconstruction and the film's placing, and DFT relaxed the lowest that it found, with the ceramic's lower half held and the film's outer layers rigid. There is no dipole correction. Each material's crystal and surface energy, and an insulator's band edges, were calculated once beforehand, and aren't among this design's timed runs.", "check_against_measurements": {"summary": "The work of adhesion was compared with published wetting, mostly read at second hand (Samsonov 1973, Passerone 2006 and 2007, and others). Nearly all is of liquid drops, whose works were divided by 0.78, the median ratio of the liquids' measured tensions to the calculated surface energies. On 18 pairs, changes were 1.21 J/m² off, against 1.36 for predicting none. All 18 were calculated to wet fully, though 13 were measured at over 90°, perhaps on oxidised faces. Each value is then twice the metal's surface energy, whatever the substrate. With one disputed pair, Cu on TiB₂, the method is no better than predicting no change. The height is unchecked. Those pairs are all on TiB₂, ZrB₂ and HfB₂, so the other borides are unchecked, as are films of Sb, Bi and compounds.", "properties": {"work of adhesion": {"bar": "missed, with an error in a change of 1.21 J/m² where at most 0.45 was allowed, and 55% of signs right where 80% were needed", "least_change_taken_as_resolved": "1.3 J/m²"}}}, "known_limit": "The work to part is the strained film's, while the metal's surface energy is the unstrained one. The contact angle, the cap on the work of adhesion and any interface energy therefore mix the two, and may be biased where the strain changes the film's area by over 5%, as it does in this cell. The size of that bias wasn't calculated.", "work_of_adhesion_J_per_m2": 0.93, "work_to_part_J_per_m2": 2.29, "work_to_part_before_sides_relax_J_per_m2": 2.7, "work_to_part_by_PET_MAD_J_per_m2": 1.92, "given_back_as_sides_relax_J_per_m2": {"film": 0.27, "ceramic": 0.14}, "contact_angle_degrees": 0, "metal_surface_energy_J_per_m2": 0.47, "ceramic_surface_energy_mean_of_both_faces_J_per_m2": 2.85, "first_layer_above_highest_ceramic_atom_angstrom": 1.82, "first_layer_to_nearest_ceramic_atom": {"Pb–Ni": {"least_angstrom": 2.62, "mean_angstrom": 2.7, "film_atoms": 7, "film_atoms_near_the_least": 7, "near_means_within_angstrom": 0.35}, "Pb–B": {"least_angstrom": 2.47, "mean_angstrom": 2.75, "film_atoms": 7, "film_atoms_near_the_least": 5, "near_means_within_angstrom": 0.35}}, "in_the_top_angstrom_of_a_cell_of_the_bare_face": "2 Ni and 1 B", "area_angstrom2": 79.5, "film_principal_strains": [0.066, 0.003], "angle_as_laid_between_film_shortest_in_plane_bond_and_face_shortest_repeat_degrees": 8.7, "k_mesh": [4, 2, 1], "crystals": ["Ni₂B is indexed in I4/mcm, with a = 4.919 Å, c = 4.199 Å, as DFT relaxed it. It started from the Crystallography Open Database's entry 1511265, which PET-MAD relaxed first."], "structure_relaxed_by_PET_MAD": {"cell_angstrom": [[-5.148, 3.915, 0.0], [-10.018, -7.831, 0.0], [0.0, 0.0, 30.075]], "elements": ["Ni", "Ni", "Ni", "Ni", "Ni", "B", "B", "B", "B", "B", "Ni", "Ni", "Ni", "Ni", "Ni", "Ni", "Ni", "Ni", "Ni", "Ni", "B", "B", "B", "B", "B", "Ni", "Ni", "Ni", "Ni", "Ni", "Ni", "Ni", "Ni", "Ni", "Ni", "B", "B", "B", "B", "B", "Ni", "Ni", "Ni", "Ni", "Ni", "Ni", "Ni", "Ni", "Ni", "Ni", "B", "B", "B", "B", "B", "Ni", "Ni", "Ni", "Ni", "Ni", "Ni", "Ni", "Ni", "Ni", "Ni", "B", "B", "B", "B", "B", "Ni", "Ni", "Ni", "Ni", "Ni", "Ni", "Ni", "Ni", "Ni", "Ni", "B", "B", "B", "B", "B", "Ni", "Ni", "Ni", "Ni", "Ni", "Pb", "Pb", "Pb", "Pb", "Pb", "Pb", "Pb", "Pb", "Pb", "Pb", "Pb", "Pb", "Pb", "Pb", "Pb", "Pb", "Pb", "Pb", "Pb", "Pb", "Pb", "Pb", "Pb", "Pb", "Pb", "Pb", "Pb", "Pb"], "positions_angstrom": [[-8.805, -0.518, 5.5], [-4.742, -0.518, 5.5], [-0.679, -0.518, 5.5], [-11.782, -4.434, 5.5], [-7.72, -4.434, 5.5], [-10.845, -1.009, 5.764], [-6.782, -1.009, 5.764], [-2.719, -1.009, 5.764], [-13.823, -4.924, 5.764], [-9.76, -4.924, 5.764], [-9.846, -2.883, 5.913], [-5.783, -2.883, 5.913], [-6.868, 1.032, 5.913], [-2.805, 1.032, 5.913], [-8.761, -6.798, 5.913], [-7.826, -2.293, 6.981], [-3.764, -2.293, 6.981], [-4.848, 1.622, 6.981], [-10.804, -6.208, 6.981], [-11.889, -2.293, 6.981], [-6.775, -4.103, 7.244], [-7.86, -0.188, 7.244], [-3.797, -0.188, 7.244], [-14.9, -4.103, 7.244], [-10.838, -4.103, 7.244], [-9.895, -0.715, 7.56], [-5.832, -0.715, 7.56], [-1.769, -0.715, 7.56], [-12.873, -4.63, 7.56], [-8.81, -4.63, 7.56], [-9.897, -2.791, 8.609], [-5.834, -2.791, 8.609], [-6.919, 1.124, 8.609], [-2.857, 1.124, 8.609], [-8.812, -6.707, 8.609], [-7.861, -3.292, 8.866], [-8.946, 0.624, 8.866], [-4.883, 0.624, 8.866], [-0.82, 0.624, 8.866], [-11.924, -3.292, 8.866], [-7.918, -1.2, 9.126], [-3.856, -1.2, 9.126], [-4.941, 2.716, 9.126], [-10.896, -5.115, 9.126], [-6.833, -5.115, 9.126], [-9.973, -0.637, 10.22], [-5.91, -0.626, 10.218], [-1.846, -0.626, 10.227], [-12.951, -4.547, 10.23], [-8.889, -4.554, 10.224], [-8.94, -2.476, 10.459], [-4.883, -2.471, 10.458], [-5.969, 1.456, 10.474], [-1.908, 1.456, 10.468], [-13.005, -2.468, 10.463], [-10.965, -2.953, 10.741], [-6.899, -2.963, 10.736], [-7.984, 0.963, 10.74], [-3.93, 0.98, 10.75], [-9.889, -6.859, 10.744], [-8.017, -1.128, 11.761], [-3.969, -1.124, 11.764], [-5.06, 2.8, 11.81], [-11.023, -5.035, 11.811], [-6.946, -5.043, 11.798], [-10.046, -1.621, 12.123], [-5.982, -1.627, 12.131], [-7.072, 2.284, 12.147], [-3.032, 2.291, 12.192], [-8.98, -5.536, 12.149], [-8.956, -3.434, 12.36], [-4.903, -3.431, 12.355], [-5.984, 0.488, 12.371], [-1.962, 0.5, 12.376], [-13.04, -3.424, 12.37], [-11.0, -2.877, 13.471], [-6.93, -2.889, 13.53], [-8.038, 1.03, 13.543], [-3.981, 1.061, 13.619], [-9.957, -6.794, 13.464], [-11.114, -0.84, 13.546], [-7.052, -0.85, 13.497], [-2.992, -0.82, 13.474], [-4.09, 3.135, 13.54], [-10.031, -4.725, 13.553], [-9.052, -1.284, 13.912], [-4.971, -1.293, 13.939], [-6.1, 2.624, 13.985], [-12.059, -5.138, 14.002], [-8.0, -5.195, 13.968], [-18.007, -4.45, 15.904], [-19.225, -1.334, 16.042], [-15.441, -2.068, 15.966], [-20.104, -7.294, 15.61], [-21.534, -3.638, 15.663], [-27.171, -6.684, 15.893], [-23.704, -7.041, 15.708], [-19.615, -4.476, 18.992], [-15.948, -4.969, 19.017], [-17.407, -1.616, 19.027], [-21.684, -7.198, 18.772], [-23.201, -3.854, 18.859], [-23.789, -9.927, 18.981], [-25.314, -6.588, 18.841], [-21.193, -3.208, 21.715], [-17.556, -3.767, 21.715], [-13.918, -4.327, 21.715], [-23.32, -6.005, 21.715], [-19.683, -6.564, 21.715], [-25.447, -8.801, 21.715], [-21.81, -9.361, 21.715], [-17.762, -5.818, 24.575], [-19.272, -2.462, 24.575], [-15.634, -3.022, 24.575], [-19.888, -8.615, 24.575], [-21.399, -5.259, 24.575], [-27.163, -7.496, 24.575], [-23.526, -8.056, 24.575]]}, "structure_relaxed_by_DFT": {"cell_angstrom": [[-5.148, 3.915, 0.0], [-10.018, -7.831, 0.0], [0.0, 0.0, 30.075]], "elements": ["Ni", "Ni", "Ni", "Ni", "Ni", "B", "B", "B", "B", "B", "Ni", "Ni", "Ni", "Ni", "Ni", "Ni", "Ni", "Ni", "Ni", "Ni", "B", "B", "B", "B", "B", "Ni", "Ni", "Ni", "Ni", "Ni", "Ni", "Ni", "Ni", "Ni", "Ni", "B", "B", "B", "B", "B", "Ni", "Ni", "Ni", "Ni", "Ni", "Ni", "Ni", "Ni", "Ni", "Ni", "B", "B", "B", "B", "B", "Ni", "Ni", "Ni", "Ni", "Ni", "Ni", "Ni", "Ni", "Ni", "Ni", "B", "B", "B", "B", "B", "Ni", "Ni", "Ni", "Ni", "Ni", "Ni", "Ni", "Ni", "Ni", "Ni", "B", "B", "B", "B", "B", "Ni", "Ni", "Ni", "Ni", "Ni", "Pb", "Pb", "Pb", "Pb", "Pb", "Pb", "Pb", "Pb", "Pb", "Pb", "Pb", "Pb", "Pb", "Pb", "Pb", "Pb", "Pb", "Pb", "Pb", "Pb", "Pb", "Pb", "Pb", "Pb", "Pb", "Pb", "Pb", "Pb"], "positions_angstrom": [[-8.805, -0.518, 5.5], [-4.742, -0.518, 5.5], [-0.679, -0.518, 5.5], [-11.782, -4.434, 5.5], [-7.72, -4.434, 5.5], [-10.845, -1.009, 5.764], [-6.782, -1.009, 5.764], [-2.719, -1.009, 5.764], [-13.823, -4.924, 5.764], [-9.76, -4.924, 5.764], [-9.846, -2.883, 5.913], [-5.783, -2.883, 5.913], [-6.868, 1.032, 5.913], [-2.805, 1.032, 5.913], [-8.761, -6.798, 5.913], [-7.826, -2.293, 6.981], [-3.764, -2.293, 6.981], [-4.848, 1.622, 6.981], [-10.804, -6.208, 6.981], [-11.889, -2.293, 6.981], [-6.775, -4.103, 7.244], [-7.86, -0.188, 7.244], [-3.797, -0.188, 7.244], [-14.9, -4.103, 7.244], [-10.838, -4.103, 7.244], [-9.895, -0.715, 7.56], [-5.832, -0.715, 7.56], [-1.769, -0.715, 7.56], [-12.873, -4.63, 7.56], [-8.81, -4.63, 7.56], [-9.897, -2.791, 8.609], [-5.834, -2.791, 8.609], [-6.919, 1.124, 8.609], [-2.857, 1.124, 8.609], [-8.812, -6.707, 8.609], [-7.861, -3.292, 8.866], [-8.946, 0.624, 8.866], [-4.883, 0.624, 8.866], [-0.82, 0.624, 8.866], [-11.924, -3.292, 8.866], [-7.918, -1.2, 9.126], [-3.856, -1.2, 9.126], [-4.941, 2.716, 9.126], [-10.896, -5.115, 9.126], [-6.833, -5.115, 9.126], [-9.973, -0.641, 10.207], [-5.911, -0.632, 10.211], [-1.846, -0.634, 10.214], [-12.95, -4.556, 10.216], [-8.89, -4.56, 10.211], [-8.936, -2.48, 10.447], [-4.877, -2.476, 10.446], [-5.963, 1.448, 10.459], [-1.901, 1.448, 10.454], [-13.0, -2.474, 10.453], [-10.96, -2.965, 10.733], [-6.894, -2.967, 10.729], [-7.98, 0.958, 10.734], [-3.925, 0.97, 10.741], [-9.882, -6.874, 10.736], [-8.007, -1.132, 11.744], [-3.959, -1.128, 11.746], [-5.048, 2.789, 11.789], [-11.012, -5.046, 11.794], [-6.932, -5.046, 11.777], [-10.027, -1.634, 12.074], [-5.97, -1.64, 12.091], [-7.059, 2.273, 12.113], [-3.01, 2.28, 12.144], [-8.953, -5.548, 12.096], [-8.935, -3.446, 12.333], [-4.889, -3.443, 12.328], [-5.984, 0.475, 12.348], [-1.949, 0.484, 12.341], [-13.015, -3.436, 12.338], [-10.962, -2.883, 13.459], [-6.899, -2.904, 13.528], [-8.012, 1.024, 13.557], [-3.949, 1.04, 13.595], [-9.924, -6.809, 13.433], [-11.09, -0.854, 13.509], [-7.032, -0.869, 13.473], [-2.972, -0.845, 13.439], [-4.06, 3.113, 13.495], [-10.002, -4.737, 13.518], [-9.039, -1.297, 13.881], [-4.966, -1.301, 13.908], [-6.08, 2.633, 13.961], [-12.04, -5.136, 13.978], [-7.981, -5.213, 13.935], [-17.984, -4.481, 15.892], [-19.235, -1.343, 16.011], [-15.471, -2.089, 15.936], [-20.073, -7.306, 15.575], [-21.486, -3.653, 15.646], [-27.187, -6.717, 15.849], [-23.7, -7.08, 15.653], [-19.66, -4.433, 18.83], [-15.98, -4.944, 18.871], [-17.41, -1.608, 18.865], [-21.738, -7.172, 18.661], [-23.229, -3.84, 18.735], [-23.796, -9.96, 18.827], [-25.337, -6.621, 18.672], [-21.231, -3.198, 21.469], [-17.594, -3.757, 21.469], [-13.956, -4.317, 21.469], [-23.358, -5.995, 21.469], [-19.721, -6.554, 21.469], [-25.485, -8.791, 21.469], [-21.848, -9.35, 21.469], [-17.799, -5.808, 24.329], [-19.31, -2.452, 24.329], [-15.672, -3.012, 24.329], [-19.926, -8.605, 24.329], [-21.437, -5.249, 24.329], [-27.201, -7.486, 24.329], [-23.564, -8.046, 24.329]]}, "work_of_adhesion_is_capped": "The calculated work to part is larger than the metal's own work of cohesion, so the work of adhesion is the latter. The work to part is the interface's, and a margin of under about 0.1 J/m² doesn't settle which would break first.", "run_times": ["search of a film's placings with PET-MAD (118 atoms): 76 s on 16 vCPUs (Intel Xeon).", "r²SCAN+rVV10 relaxation of a slab, 5 runs (28 to 118 atoms): 34 to 282 s each on 16 vCPUs (AMD EPYC, Intel Xeon)."]}